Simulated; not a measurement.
{"formula": "TlAcBi2O6", "space_group": "R3", "property": "relaxed structure and formation energy", "method": {"name": "r²SCAN", "program": "dft", "known_error": "On oxides and halides in our tests, it missed measured formation enthalpies by 0.07 eV per atom and volumes by 1% on average."}, "notes": ["A learned potential took the relaxation's first steps, and DFT finished it. No distortion of lower symmetry was looked for, except any that an order of spins or orbitals brings, so the crystal may be unstable against one.", "The values with spin–orbit coupling rest on a further run, with no atom moved. All the others leave it out. In our tests on four compounds of Pb, formation energies lay 0.12 eV per atom below measured enthalpies on average without the coupling, and 0.03 below with it.", "The hull is built from a list of measured and predicted phases of these elements, in the same method. Most of those were relaxed by a learned potential and then loosely by DFT, which in a few left the potential's cell as it was.", "Without spin–orbit coupling, which lowers free atoms of Tl, Pb, Bi and Po, the cohesive energy is too high.", "A label such as Bi1 counts that element's sites, in the structure's order.", "Our list of phases has no other structure of this formula, so none was compared.", "Actinium has no stable isotope, so this crystal is radioactive.", "The gap in r²SCAN is typically 20 to 30% too narrow, by our tests.", "With spin–orbit coupling a gap in r²SCAN is usually too narrow, so it needn't be nearer the real one than the gap without."], "values": {"formation_energy_eV_per_atom": -1.686, "energy_above_hull_meV_per_atom": 108, "cohesive_energy_eV_per_atom": 4.41, "band_gap_eV": 2.48, "gap_is_direct": false, "least_direct_gap_eV": 2.53, "density_g_per_cm3": 9.37, "volume_Å3_per_atom": 16.75, "magnetic_order": "none", "formation_energy_with_spin_orbit_eV_per_atom": -1.587, "band_gap_with_spin_orbit_eV": 2.26, "least_direct_gap_with_spin_orbit_eV": 2.32, "dimensions_of_bonding": 3, "is_polar": true, "nearest_neighbours_Å": {"Bi–O": 2.19, "Tl–O": 2.25, "Ac–O": 2.44}, "neighbours": {"Tl": "6 O (3 at 2.25 and 3 at 2.42 Å) [TlO₆ octahedron, angles 71 to 111°]", "Bi1": "6 O (3 at 2.19 and 3 at 2.65 Å) [BiO₃ trigonal pyramid]", "Bi2": "6 O (3 at 2.28 and 3 at 2.51 Å)", "Ac": "6 O (3 at 2.44 and 3 at 2.60 Å)", "O1": "1 Tl at 2.25 Å, 2 Bi at 2.28 and 2.65 Å and 1 Ac at 2.60 Å", "O2": "2 Bi at 2.19 and 2.51 Å, 1 Tl at 2.42 Å and 1 Ac at 2.44 Å"}, "shortest_distances_of_other_pairs_Å": {"Tl–Bi": 3.26, "Bi–Ac": 3.44}, "lowest_mixture_of_other_formulas": [{"formula": "Ac3Bi5O12", "space_group": "I-43m", "share_of_atoms": 0.667, "formation_energy_eV_per_atom": -2.236, "structure_is_by_analogy": true}, {"formula": "Tl2O3", "space_group": "Ia-3", "share_of_atoms": 0.25, "formation_energy_eV_per_atom": -0.783, "structure_is_from": "the Materials Project"}, {"formula": "Bi2O3", "space_group": "P2_1/c", "share_of_atoms": 0.083, "formation_energy_eV_per_atom": -1.284, "structure_is_from": "the Materials Project"}], "energy_above_that_mixture_meV_per_atom": 108}, "structure": {"cell": {"a": 6.233, "c": 14.936}, "sites": [["Tl", "3a", 0, 0, 0], ["Bi", "3a", 0, 0, 0.218], ["Bi", "3a", 0, 0, 0.7191], ["Ac", "3a", 0, 0, 0.4888], ["O", "9b", 0.0368, 0.2928, 0.6193], ["O", "9b", 0.0781, 0.6773, 0.7865]], "relaxed_in": "r²SCAN", "before_relaxation": {"source": "a calculated one from the Alexandria database", "space_group": "R3", "cell": {"a": 6.217, "c": 15.478}, "sites": [["Tl", "3a", 0, 0, 0], ["Bi", "3a", 0, 0, 0.2149], ["Bi", "3a", 0, 0, 0.7162], ["Ac", "3a", 0, 0, 0.492], ["O", "9b", 0.0247, 0.2953, 0.6154], ["O", "9b", 0.0718, 0.6815, 0.7819]]}}, "notes_on_the_results": {"notes": ["Through its 6 O, Tl shares a face with 1 Bi, edges with 3 Bi, and corners with 3 Bi and 6 Ac. Through its 6 O, Bi1 shares a face with 1 Tl, edges with 3 Ac, and corners with 3 Tl and 6 Bi (Bi–O–Bi 126 to 137°). Through its 6 O, Bi2 shares a face with 1 Ac, edges with 3 Tl, and corners with 6 Bi (Bi–O–Bi 126 to 137°) and 3 Ac. Through its 6 O, Ac shares a face with 1 Bi, edges with 3 Bi, and corners with 6 Tl and 3 Bi.", "The formation energy is relative to hcp Tl, rhombohedral Bi, fcc Ac and O₂ molecules.", "No moments survive from a start with parallel spins.", "The band gap is indirect, from a point near k = (0.65, −0.38, 0.77) to a point near k = (0.12, 0.21, 0.43). The least direct gap lies at a point near k = (0.1, 0.21, 0.38). Here k is in the reciprocal axes of the conventional cell."]}, "run_times": {"relaxation_and_ground_state": ["The learned potential PET-MAD, first guess at the structure, which DFT may not use (10 atoms): 10 s on 4 vCPUs (AMD EPYC).", "r²SCAN single point, 3 runs (10 atoms): from 7 s (50 k-points) to 21 s (4×4×4 k-mesh, spin-polarised) on 4 vCPUs (Intel Xeon), summing to 45 s.", "r²SCAN relaxation (10 atoms, 4×4×4 k-mesh, 9 steps): 49 s on 4 vCPUs (Intel Xeon).", "r²SCAN single point with band energies, 3 runs (10 atoms, 4×4×4 k-mesh): from 15 s (bands at 30 k-points) to 26 s (bands at 82 k-points) on 4 vCPUs (Intel Xeon), summing to 63 s.", "r²SCAN+SOC single point with band energies, 2 runs (10 atoms, 50 k-points): 23 s (bands at 12 k-points) and 2.5 min (with a search for the band edges over many further k-points) on 16 vCPUs (Intel Xeon).", "Together these used 58 vCPU-minutes."]}}